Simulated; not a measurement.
{"formula": "Na2LaReN4", "space_group": "Pmn2_1", "property": "band gap", "method": {"name": "HSE06, without phonons or spin–orbit coupling, but for the values that name the coupling", "program": "dft", "known_error": "In our tests on 150 semiconductors to which it gave 1 to 4 eV, HSE06 missed the measured gap by 0.3 eV on average, and was up to about 1 eV too narrow in ionic ones."}, "notes": ["HSE06's band edges were sought on its k-mesh, at points where the ground state's bands lie at or near their edges, and where its own levels pointed to a narrower gap. So a place that symmetry doesn't fix is usually taken from those bands, and is only rough.", "The change that spin–orbit coupling makes to the gap is from HSE06 made self-consistent with it.", "Coordinates of k are in the reciprocal axes of the conventional cell."], "structure": {"cell": {"a": 7.184, "b": 6.731, "c": 5.608}, "sites": [["Na", "4b", 0.2424, 0.1481, 0], ["La", "2a", 0, 0.3728, 0.4927], ["Re", "2a", 0, 0.6826, 0.0234], ["N", "2a", 0, 0.4175, 0.9546], ["N", "2a", 0, 0.6923, 0.3441], ["N", "4b", 0.2122, 0.8018, 0.9183]], "relaxed_in": "r²SCAN", "starting_structure": "a calculated one from the Alexandria database"}, "values": {"band_gap_eV": 3.56, "gap_type": "indirect, but nearly direct", "valence_top_at": "near k = (0, 0.3, 0)", "conduction_bottom_at": "zone-boundary point k = (0, 0.5, 0)", "least_direct_gap_eV": 3.58, "least_direct_gap_at": "near k = (0, 0.4, 0)", "band_gap_with_spin_orbit_eV": 3.54, "least_direct_gap_with_spin_orbit_eV": 3.56}, "ground_state": {"method": "r²SCAN", "program": "dft", "energy_above_hull_meV_per_atom": 0, "band_gap_eV": 2.86, "band_gap_with_spin_orbit_eV": 2.82, "magnetic_order": "none"}, "notes_on_the_results": {"notes": ["At their nearest, the two edges' k-points lie 0.19 Å⁻¹ apart."]}, "run_times": {"this_property": ["HSE06 single point with band energies, 2 runs (16 atoms): 13 s (3×3×3 k-mesh, bands at 4 k-points) and 34 s (36 k-points, bands at 11 k-points) on 16 vCPUs (AMD EPYC).", "HSE06+SOC single point with band energies (16 atoms, 3×3×3 k-mesh, bands at 4 k-points): 4.7 min on 32 vCPUs (Intel Xeon).", "Together these used 2.7 vCPU-hours."]}}